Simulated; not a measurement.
{"formula": "Ge", "space_group": "Fd-3m", "property": "a dopant's or impurity's charge states, levels and formation energy", "of": {"defect": "W on Ge's site"}, "series": ["Guests on Ge's site in Ge (Fd-3m)", "W on Ge's site in different crystals"], "results": {"r²SCAN": {"method": {"name": "r²SCAN supercell at one k-point, searched from several starting structures in PBEsol, corrected for its size, and set against HSE06's band edges, with the energies of the states that are stable or nearly so from a larger supercell of 128 atoms at four k-points", "program": "VASP 6.6.1 for the supercells and the alignment of the band edges, and our DFT code for the host's permittivities, gap in HSE06 and competing phases, with our own scripts for the search, the relaxations and the size correction", "known_error": "As it's run here, against 33 measured levels of 4d and 5d metals on a site (21 in Si or Ge), this method was 0.18 eV off on average, or 14% of the gap (35% at worst), and mostly too high, where guessing mid-gap is 26% off. Any that it didn't find in the gap (5) count as at its edge. That passed our mark. For impurities of all sorts it missed our pass mark in Ge, since it lacked over a fifth of the levels and it often mistook the change from one guest to another: 29 levels were 24% of the gap off on average, and mostly too high. The tests of the method as it's run here weren't blind: the calculation, and our rules for which values count, were refined after results on those cases had been seen, though nothing was fitted to them. Formation energies were checked only for 8 interstitial 3d metals in Si, and were 0.43 eV (16%) from measured ones on average, and mostly too low.", "formation_energies": "They are VASP's, all lowered by 0.06 eV, which is our DFT code's difference from it on single points at a charge of 0, each with its own elements. That is because VASP's PAW files here are lighter."}, "values": {"host_band_gap_in_HSE06_eV": 0.76, "stable_charges": [0, -1], "further_charges_may_be_stable": true, "transition_levels": [{"charges": "0/-1", "above_valence_band_eV": 0.66, "below_conduction_band_eV": 0.1}], "formation_energy_with_fermi_level_at_valence_band_top_eV": {"0": 3.43, "-1": 4.09, "-2": 4.99, "-3": 6.5, "-4": 7.34}, "formation_energy_with_fermi_level_in_mid_gap_eV": 3.43, "growth_for_these_energies": {"favours_the_defect": "most", "chemical_potentials_from_elements_at_0_K_eV": {"W": 0.0, "Ge": 0.0}, "in_equilibrium_with": ["elemental W"]}, "unpaired_electrons": {"0": 2, "-1": null}}, "bader_charges": {"method": "Bader's partition of r²SCAN's density in our DFT code, on VASP's structures and spins, in units of e. They are usually much smaller than formal charges.", "by_the_cell's_charge": {"0": {"guest": 0.55, "atom_that_it_replaces": 0.0, "nearest_neighbours": [{"element": "Ge", "count": 4, "mean_charge": -0.16, "in_the_perfect_crystal": 0.0}]}, "−1": {"guest": 0.47, "atom_that_it_replaces": 0.0, "nearest_neighbours": [{"element": "Ge", "count": 4, "mean_charge": -0.15, "in_the_perfect_crystal": 0.0}]}}}, "second_code": {"method": "Our DFT code repeated the stable states in r²SCAN as single points on VASP's structures and spins, with its own PAW files and its own energies of the elements. It then searched each for a lower electronic state, with the spin free and the atoms held. The structures, the band edges, any change in a larger supercell and any hydrogen-like estimate are taken from the first calculation, so those aren't checked.", "levels_above_valence_band": {"(0/−1)": {"VASP_eV": 0.66, "dft_eV": 0.68, "difference_as_percent_of_the_gap": 1.8}}, "formation_energy_from_the_elements_in_mid_gap": {"VASP_eV": 3.49, "dft_eV": 3.43, "difference_as_percent": -1.7}, "search_by_charge": {"0": "It found no state more than 0.05 eV lower.", "−1": "It found no state more than 0.05 eV lower."}}}, "HSE06": {"method": {"name": "HSE06 supercell at one k-point, with the atoms relaxed from where r²SCAN left them after a search in PBEsol, and corrected for its size, with r²SCAN's changes of energy in a larger supercell of 128 atoms at four k-points", "program": "Our DFT code, after the semilocal runs in VASP 6.6.1, with our own scripts for the search, the relaxations and the size correction", "known_error": "As it's run here, against 33 measured levels of 4d and 5d metals on a site (21 in Si or Ge), this method was 0.12 eV off on average, or 10% of the gap (32% at worst), and mostly too high, where guessing mid-gap is 26% off. Any that it didn't find in the gap (6) count as at its edge. That passed our mark. For impurities of all sorts it missed our pass mark in Ge, since it lacked over a fifth of the levels and it often mistook the change from one guest to another: 30 levels were 24% of the gap off on average, and mostly too high. The tests of the method as it's run here weren't blind: the calculation, and our rules for which values count, were refined after results on those cases had been seen, though nothing was fitted to them."}, "values": {"host_band_gap_eV": 0.76, "stable_charges": [0, -1], "further_charges_may_be_stable": true, "transition_levels": [{"charges": "0/-1", "above_valence_band_eV": 0.7, "below_conduction_band_eV": 0.06}]}}, "DD-RSH-CAM": {"method": {"name": "DD-RSH-CAM supercell at one k-point, with the atoms relaxed from where r²SCAN left them after a search in PBEsol, and corrected for its size, with r²SCAN's changes of energy in a larger supercell of 128 atoms at four k-points", "program": "Our DFT code, after the semilocal runs in VASP 6.6.1, with our own scripts for the search, the relaxations and the size correction", "known_error": "As it's run here, against 31 measured levels of 4d and 5d metals on a site (21 in Si or Ge), this method was 0.17 eV off on average, or 13% of the gap (32% at worst), and mostly too high, where guessing mid-gap is 25% off. Any that it didn't find in the gap (6) count as at its edge. That passed our mark. It gave no value for 2 more. For impurities of all sorts it missed our pass mark in Ge, since it lacked over a fifth of the levels and it often mistook the change from one guest to another: 30 levels were 23% of the gap off on average, and mostly too high. The tests of the method as it's run here weren't blind: the calculation, and our rules for which values count, were refined after results on those cases had been seen, though nothing was fitted to them."}, "values": {"host_band_gap_eV": 0.71, "stable_charges": [0, -1], "further_charges_may_be_stable": true, "transition_levels": [{"charges": "0/-1", "above_valence_band_eV": 0.67, "below_conduction_band_eV": 0.05}]}}}, "agreement": "The functionals r²SCAN, HSE06 and DD-RSH-CAM agree that this defect can turn negative (an acceptor level), and that it is stable at a charge of 0 and −1. A level counts here however deep it is, and needn't dope the crystal. Further charges may be stable in each. The one level that can be compared is (0/−1): r²SCAN, HSE06 and DD-RSH-CAM put it 87%, 92% and 94% of the way up their gaps, and differ by 7% of the gap. These results aren't independent: the hybrids start from r²SCAN's structures and spins, or from each other's, and try no other charge, and r²SCAN takes HSE06's band edges.", "formation_energy_from_the_elements_in_mid_gap": {"about": "The guest comes from its element at 0 K, and any atom that it replaces returns to its own, so no compound limits their chemical potentials. The Fermi level is in the middle of HSE06's gap, and each method has its own lowest charge there. The elements have r²SCAN's structures and magnetic orders in each method, but for weak moments and moves worth under 0.05 eV, and any change that r²SCAN found in a larger supercell is added in each. Unless it's noted otherwise, the r²SCAN and rev-vdW-DF2 values are VASP's, shifted by our DFT code's difference from it on single points in r²SCAN. The HSE06 value comes from the same code and supercells as its levels, with no dispersion forces. The rev-vdW-DF2 value comes from single points in VASP on r²SCAN's structures and spins, at each charge within 0.5 eV of the lowest in r²SCAN. HSE06's and rev-vdW-DF2's formation energies haven't been checked against measurements. HSE06's value rests on elemental W, and a hybrid is poorly suited to a metal with partly filled d bands.", "r²SCAN": {"program": "VASP, shifted towards our DFT code", "charge": 0, "energy_eV": 3.43}, "HSE06": {"program": "our DFT code", "charge": 0, "energy_eV": 3.71, "by_charge_with_fermi_level_at_valence_band_top_eV": {"0": 3.71, "−1": 4.41}}, "rev-vdW-DF2": {"program": "VASP, shifted towards our DFT code", "charge": 0, "energy_eV": 3.69}, "agreement": {"on_the_sign": "they agree", "spread_eV": 0.28, "spread_as_percent_of_the_mean_size": 8}}, "explaining_quantities": {"about": "These are for the first supercell, and the charges that came out stable, except those whose energy is only an estimate. Each functional relaxes from the last one's structure, and stops once it's predicted to gain under 8 meV more (16 in r²SCAN, after its first step), so distances may be a few hundredths of an Å off its own minimum, or still the last one's. One k-point can split bonds that should be equal, by as much as 6% for a soft centre in a narrow gap, and so a splitting of that size doesn't show a real distortion. A guest's move off its site may be false too. Orbitals are Kohn–Sham ones at the supercell's one k-point, which misses the band edges, and count from that functional's own valence-band top with no correction for the cell's charge, so they aren't transition levels. The nearest atoms needn't all be bonded.", "host_band_edges_on_r²SCAN's_structure_with_the_mean_potentials_aligned": {"r²SCAN": {"valence_band_top_eV": 0.0, "conduction_band_bottom_eV": 0.39}, "HSE06": {"valence_band_top_eV": -0.14, "conduction_band_bottom_eV": 0.62}}, "host_static_permittivity_in_r²SCAN_principal_values": [17.6, 17.6, 17.6], "r²SCAN": {"moments_and_shares": "within VASP's atomic spheres", "nearest_atoms_of_the_replaced_atom_Å": {"Ge": [2.45, 2.45, 2.46, 2.46]}, "by_charge": {"0": {"nearest_atoms_Å": {"Ge": [2.48, 2.48, 2.49, 2.49]}, "guest_off_its_site_Å": 0.09, "largest_move_of_a_host_atom_Å": 0.08, "the_cell's_moment_μB": 2, "moment_on_the_guest_μB": 1.64, "highest_filled_orbital": {"eV": -0.35, "percent_on_the_guest": 6}, "lowest_empty_orbital": {"eV": 0.61, "percent_on_the_guest": 38}}, "-1": {"is_settled": false, "nearest_atoms_Å": {"Ge": [2.43, 2.43, 2.46, 2.46]}, "guest_off_its_site_Å": 0.01, "largest_move_of_a_host_atom_Å": 0.06, "the_cell's_moment_μB": 1, "moment_on_the_guest_μB": 0.84, "highest_filled_orbital": {"eV": 0.28, "percent_on_the_guest": 66}, "lowest_empty_orbital": {"eV": 0.7, "percent_on_the_guest": 65}}}}, "HSE06": {"moments_and_shares": "Hirshfeld's and Voronoi's, in our DFT code", "nearest_atoms_of_the_replaced_atom_Å": {"Ge": [2.45, 2.45, 2.46, 2.46]}, "by_charge": {"0": {"nearest_atoms_Å": {"Ge": [2.48, 2.48, 2.5, 2.5]}, "guest_off_its_site_Å": 0.11, "largest_move_of_a_host_atom_Å": 0.09, "the_cell's_moment_μB": 2, "moment_on_the_guest_μB": 1.68, "highest_filled_orbital": {"eV": -0.43, "percent_on_the_guest": 4}, "lowest_empty_orbital": {"eV": 0.9, "percent_on_the_guest": 29}}, "-1": {"nearest_atoms_Å": {"Ge": [2.44, 2.44, 2.45, 2.46]}, "guest_off_its_site_Å": 0.01, "largest_move_of_a_host_atom_Å": 0.05, "the_cell's_moment_μB": 1, "moment_on_the_guest_μB": 0.82, "highest_filled_orbital": {"eV": 0.11, "percent_on_the_guest": 49}, "lowest_empty_orbital": {"eV": 1.11, "percent_on_the_guest": 24}}}}, "DD-RSH-CAM": {"moments_and_shares": "Hirshfeld's and Voronoi's, in our DFT code", "nearest_atoms_of_the_replaced_atom_Å": {"Ge": [2.45, 2.45, 2.46, 2.46]}, "by_charge": {"0": {"nearest_atoms_Å": {"Ge": [2.47, 2.47, 2.49, 2.5]}, "guest_off_its_site_Å": 0.12, "largest_move_of_a_host_atom_Å": 0.09, "the_cell's_moment_μB": 2, "moment_on_the_guest_μB": 1.7, "highest_filled_orbital": {"eV": -0.39, "percent_on_the_guest": 4}, "lowest_empty_orbital": {"eV": 0.81, "percent_on_the_guest": 28}}, "-1": {"nearest_atoms_Å": {"Ge": [2.43, 2.44, 2.45, 2.45]}, "guest_off_its_site_Å": 0.01, "largest_move_of_a_host_atom_Å": 0.06, "the_cell's_moment_μB": 1, "moment_on_the_guest_μB": 0.86, "highest_filled_orbital": {"eV": 0.14, "percent_on_the_guest": 48}, "lowest_empty_orbital": {"eV": 0.99, "percent_on_the_guest": 24}}}}}, "structure": {"host": {"relaxed_in": "r²SCAN", "relaxed_by": "our DFT code", "origin_choice": 2, "cell": {"a": 5.676}, "sites": [["Ge", "8a", 0.125, 0.125, 0.125]], "starting_structure": "a measured one from the Crystallography Open Database"}, "defect_in_r²SCAN": {"supercell_vectors_Å": [[8.515, -8.515, 0.0], [8.515, 0.0, 8.515], [0.0, -8.515, 8.515]], "the_16_nearest_atoms_from_the_guest_by_charge_Å": {"0": [["Ge", -1.45, 1.48, 1.37], ["Ge", 1.47, -1.45, 1.37], ["Ge", -1.39, -1.4, -1.52], ["Ge", 1.4, 1.4, -1.51], ["Ge", -0.01, -2.85, 2.77], ["Ge", -2.85, 0.01, 2.76], ["Ge", 2.86, 0.02, 2.77], ["Ge", 0.02, 2.87, 2.76], ["Ge", -2.84, -2.83, -0.12], ["Ge", 2.86, -2.84, -0.11], ["Ge", 2.85, 2.85, -0.12], ["Ge", -2.84, 2.86, -0.11], ["Ge", -2.83, 0.02, -2.93], ["Ge", 0.02, -2.83, -2.93], ["Ge", 2.84, 0.01, -2.93], ["Ge", 0.0, 2.85, -2.93]], "-1, not settled": [["Ge", 1.39, -1.37, 1.45], ["Ge", -1.39, 1.39, 1.44], ["Ge", -1.43, -1.39, -1.44], ["Ge", 1.44, 1.39, -1.43], ["Ge", 2.82, -2.81, 0.03], ["Ge", -2.82, 2.82, 0.02], ["Ge", -0.01, -2.84, -2.83], ["Ge", 0.02, 2.84, -2.83], ["Ge", -2.83, -0.01, 2.84], ["Ge", -2.84, -2.84, -0.04], ["Ge", 0.01, -2.84, 2.85], ["Ge", 2.84, 0.02, 2.84], ["Ge", 0.0, 2.85, 2.84], ["Ge", 2.85, 2.85, -0.04], ["Ge", -2.86, 0.01, -2.86], ["Ge", 2.86, 0.0, -2.85]]}}}, "notes": {"on all the methods": ["Charges from +2 to −4 were calculated, in a supercell of 54 atoms whose images lie 12.0 Å apart. There, at one mean-value k-point, away from Γ, VASP relaxed 62 defect structures with PBEsol, and then, with r²SCAN, the best at each charge that the defect held. A relaxation stops, often at its first step in the second functional, once it is predicted to gain under 4 meV more in the first or 8 meV in the second (16 after its first step), and that gain is counted. One that runs out of steps may have up to 50 meV left. The size correction (after Kumagai and Oba) uses a static permittivity of 17.6. Across a direct gap of only 0.35 eV that permittivity may be too large, and so the correction too small. Of the structures in PBEsol, 20 began from random distortions, at charges of 0, −1 and −2. Where PBEsol left other forms near the best there, the lowest few were relaxed in r²SCAN too. Next, five in PBEsol began from the best structure of a nearby charge. Of the forms from PBEsol, the best with the guest on its site was also relaxed in r²SCAN, however high it lay, at +2 and −3. That stage found no clearly lower state that is counted. Since the first supercell's size can decide between close structures, one more of them, at a charge of −3, was relaxed in r²SCAN in a larger one too. No clearly lower state came of that.", "Only the nearest neighbours are listed, so longer bonds may be left out.", "Every value leaves out spin–orbit coupling, which in r²SCAN narrows the host's gap by 0.09 eV (26%). It is strong in the 5d shell of W, so any level or spin that involves that shell is less sure.", "The host was relaxed with its symmetry kept. On a coarser k-mesh that both codes took, VASP's gap with the supercell's PAW files differs from our DFT code's in HSE06 by −0.033 eV (−4.3%), and in DD-RSH-CAM by −0.028 eV (−4.0%).", "DD-RSH-CAM's share of exact exchange comes from the electronic permittivity in r²SCAN, and wasn't made self-consistent. Fitted to the screening in the random-phase approximation on r²SCAN's bands, its inverse range is 1.20 Å⁻¹.", "On r²SCAN's lattice Ge's conduction-band bottom lies at Γ in r²SCAN, and in HSE06 the valleys at Γ and L are level to within 0.01 eV. A shallow donor's estimate takes the mass at Γ, which is much lighter, so it is too shallow.", "The search can still miss a lower structure. In 91 settled defects of a random sample, twelve further random starting structures at each charge that they held lowered the least energy at some Fermi level by over 0.1 eV in 11, in r²SCAN's first supercell. The median of those falls was 0.4 eV (17% of the gap), and the largest 1.9 eV. Counting unstable charges too, 27 of 424 states fell by over 0.1 eV. This record's values include no such further random structures.", "To scale any error here, 0.1 eV is 13% of this crystal's gap in HSE06. The tests and other runs of ours that the methods' notes cite mostly used earlier builds of the programs."], "on r²SCAN": ["Aligned by the mean electrostatic potential, HSE06's valence-band top lies 0.14 eV below r²SCAN's, and its conduction-band bottom 0.23 eV above r²SCAN's, whose gap is 0.39 eV with the supercell's settings. Unless it is said below, a deep level stays put while those edges move, so its depth changes by that edge's shift.", "With r²SCAN, VASP also relaxed the states that are stable or nearly so in a larger supercell, of 128 atoms whose images lie 16.1 Å apart, and corrected them likewise. That changed their energies by +0.04 eV at 0, +0.02 eV at −1, −0.01 eV at −2, +0.13 eV at −3 and +0.11 eV at −4. In that cell they and the perfect crystal were last relaxed with four k-points in place of one, which by itself changed their energies by up to 0.19 eV. The results include those changes, while the structures are the first cell's. Any other charge takes the change of the nearest one that was repeated. Counting from the valence-band top, the first cell alone gave (0/−1) at 0.68 eV.", "At a charge of 0, with two unpaired electrons and 84% of the atoms' spin on one W, it has 4 Ge at 2.49 Å, where Ge had 4 Ge at 2.46 Å. At a charge of −1, with one unpaired electron and 82% of the atoms' spin on one W, it has 4 Ge at 2.43 to 2.46 Å, where Ge had 4 Ge at 2.46 Å.", "Where W has a partly filled d or f shell, its levels are less sure, since r²SCAN misplaces such a shell. The spin isn't settled, since in the first supercell, with three unpaired electrons the charge of −1 lies only about 0.02 eV higher than with one.", "No formation energy is given at a charge of +2, where the spin that lay lowest in PBEsol had some of its charge in a band, so that the one that was kept may be an excited state.", "At a charge of −2, −3 and −4, where it isn't stable, the last carriers may be the band's own, which only so small a cell holds near the defect. The level (0/−1) lies inside r²SCAN's own conduction band, and would leave the gap if it moved with that edge to HSE06's. The level (0/−1) lies so near the conduction-band bottom that the charge −1 may not be stable.", "The chemical potentials rest on energies at 0 K in r²SCAN, by our DFT code, of the elements, the host and any competing phases, each relaxed within its symmetry and searched for lower magnetic states in small cells. Those phases were picked from lists of known and predicted crystals by earlier calculations and learned potentials' estimates, so one may have been missed. Unmeasured cells that seem to be only the host with a little of the guest weren't counted."], "on HSE06": ["Our DFT code then relaxed the perfect cell and nine of the defect's structures in HSE06, on the same lattice. The perfect cell's atoms hardly moved. The valence-band top is the perfect cell's highest level, moved by HSE06's step from its k-point to the true top, and the gap of 0.8 eV is HSE06's by our DFT code.", "At each structure's end our DFT code searched for a lower electronic state, with the net spin free. The atoms were held in that search, so it can miss a state that is lower only once they have moved. For the states that count it found none more than 0.03 eV lower.", "With r²SCAN, VASP also relaxed the states that are stable or nearly so in a larger supercell, of 128 atoms whose images lie 16.1 Å apart, and corrected them likewise. That changed their energies by +0.04 eV at 0, +0.02 eV at −1, −0.01 eV at −2, +0.13 eV at −3 and +0.11 eV at −4. In that cell they and the perfect crystal were last relaxed with four k-points in place of one, which by itself changed their energies by up to 0.19 eV. HSE06 wasn't run in that cell, and its energies at those charges are given the same changes. Any other charge takes the change of the nearest one that was repeated.", "As the Fermi level rises through the gap, the defect's charge goes from 0 to −1. (0/−1) lies 0.70 eV above the valence-band top and 0.06 eV below the conduction-band bottom. No positive state was found to be stable in the gap.", "Counting from the valence-band top, the study from r²SCAN's energies, in the same gap, has (0/−1) at 0.66 eV.", "At a charge of 0, with two unpaired electrons and 83% of the atoms' spin on one W, it has 4 Ge at 2.49 Å, where Ge had 4 Ge at 2.46 Å. At a charge of −1, with one unpaired electron and 80% of the atoms' spin on one W, it has 4 Ge at 2.45 Å, where Ge had 4 Ge at 2.46 Å.", "The defect's own relaxation in HSE06 gained 0.04 eV at +2, 0.00 eV at 0, 0.00 eV at −1, 0.00 eV at −2, 0.03 eV at −3 and 0.01 eV at −4.", "Where W has a partly filled d or f shell, its levels are less sure, since its starting structures and spins come from semilocal functionals, and a hybrid too can misplace such a shell.", "The level (0/−1) lies so near the conduction-band bottom that the charge −1 may not be stable."], "on DD-RSH-CAM": ["Our DFT code then relaxed the perfect cell and nine of the defect's structures in DD-RSH-CAM, on the same lattice. The perfect cell's atoms hardly moved. The valence-band top is the perfect cell's highest level, moved by DD-RSH-CAM's step from its k-point to the true top, and the gap of 0.7 eV is DD-RSH-CAM's by our DFT code. DD-RSH-CAM's share of exact exchange falls from 100% at short range to 6% at long range, which is the inverse of the crystal's electronic permittivity, and is half way between at 0.4 Å.", "At each structure's end our DFT code searched for a lower electronic state, with the net spin free. The atoms were held in that search, so it can miss a state that is lower only once they have moved. At a charge of +2 it found a state 0.08 eV lower, with a net moment of 2.0 μB, which isn't counted, since a carrier is in a band or a wide orbital there, which gains too much by exchange with itself in so small a cell.", "With r²SCAN, VASP also relaxed the states that are stable or nearly so in a larger supercell, of 128 atoms whose images lie 16.1 Å apart, and corrected them likewise. That changed their energies by +0.04 eV at 0, +0.02 eV at −1, −0.01 eV at −2, +0.13 eV at −3 and +0.11 eV at −4. In that cell they and the perfect crystal were last relaxed with four k-points in place of one, which by itself changed their energies by up to 0.19 eV. DD-RSH-CAM wasn't run in that cell, and its energies at those charges are given the same changes. Any other charge takes the change of the nearest one that was repeated.", "As the Fermi level rises through the gap, the defect's charge goes from 0 to −1. (0/−1) lies 0.67 eV above the valence-band top and 0.05 eV below the conduction-band bottom. No positive state was found to be stable in the gap.", "Counting from the valence-band top, the study from r²SCAN's energies, in HSE06's gap of 0.8 eV, has (0/−1) at 0.66 eV. That puts (0/−1) 0.10 eV below HSE06's conduction-band bottom.", "At a charge of 0, with two unpaired electrons and 84% of the atoms' spin on one W, it has 4 Ge at 2.48 Å, where Ge had 4 Ge at 2.46 Å. At a charge of −1, with one unpaired electron and 82% of the atoms' spin on one W, it has 4 Ge at 2.44 Å, where Ge had 4 Ge at 2.46 Å.", "At a charge of −4 it can rearrange, but the best such structure that was found misses being stable by 0.42 eV where it comes nearest: it has 7 Ge at 2.53 to 2.64 Å, where Ge had 4 Ge at 2.46 Å, and lies 1.3 Å off the site, and one Ge atom has moved 1.4 Å away from the defect's site.", "The defect's own relaxation in DD-RSH-CAM gained 0.04 eV at +2, 0.01 eV at 0, 0.01 eV at −1, 0.01 eV at −2, 0.03 eV at −3 and 0.02 eV at −4.", "Where W has a partly filled d or f shell, its levels are less sure, since its starting structures and spins come from semilocal functionals, and a hybrid too can misplace such a shell.", "The level (0/−1) lies so near the conduction-band bottom that the charge −1 may not be stable."]}, "run_times": ["HSE06 single point, with a search for lower states, in our DFT code (54 atoms): 157 s on 8 vCPUs (AMD EPYC).", "HSE06 relaxation, with a search for lower states, in our DFT code (54 atoms): 9 s on one H200.", "HSE06 band edges of the host in our DFT code (2 atoms): 3 s on 16 vCPUs (AMD EPYC).", "HSE06 relaxation, with a search for lower states, in our DFT code, 9 runs (54 atoms): 231 to 1,086 s each on 8 vCPUs (AMD EPYC, Intel Xeon).", "DD-RSH-CAM single point, with a search for lower states, in our DFT code (54 atoms): 198 s on 8 vCPUs (AMD EPYC).", "DD-RSH-CAM relaxation, with a search for lower states, in our DFT code (54 atoms): 18 s on one H200.", "DD-RSH-CAM band edges of the host in our DFT code (2 atoms): 4 s on 16 vCPUs (AMD EPYC).", "DD-RSH-CAM relaxation, with a search for lower states, in our DFT code, 9 runs (54 atoms): 494 to 1,288 s each on 8 vCPUs (AMD EPYC, Intel Xeon).", "HSE06 single point of a reference in our DFT code, 2 runs (1 to 2 atoms): 14 to 20 s each on 8 vCPUs (AMD EPYC).", "r²SCAN single point, with a search for lower states, in our DFT code, 3 runs (54 atoms): 27 to 191 s each on 8 vCPUs (AMD EPYC, Intel Xeon).", "r²SCAN single point of a reference in our DFT code, 2 runs (1 to 2 atoms): 4 to 7 s each on 8 vCPUs (AMD EPYC)."]}